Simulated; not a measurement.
{"series": "Loss of hmds from Si(hmds)Z3 as a radical, in the gas", "what_changes": "the ligand Z, which stays", "about": "These values are gathered from the members' own records, and the series may have further members that aren't given here. A pair of members is compared in the methods that have both. The methods disagree on it if two put it in opposite orders, each by more than any stated margin, and it's otherwise too close to tell if one is within that margin. Signs are counted likewise. A percentage is null where the mean size is within the margin. Agreement between methods doesn't show that they're right.", "quantities": [{"quantity": "the reaction's enthalpy at 298 K, in kJ/mol", "methods_and_checks": ["Single points, in Gaussian bases, on PBE0-D3(BJ) structures, with shared vibrational and spin–orbit terms. CCSD(T) is in a triple-zeta basis, with MP2's correction to quadruple zeta. A member may never have been made. The check that follows covers only the members that are marked as within it. On 36 measured main-group bond enthalpies (nearly all to H, halogens or alkyls, and none of them to Ga or In), ωB97M-V is off by a mean of 10 kJ/mol (3.1%), and passes the marks that were set beforehand."], "members": [{"member": "SiH3(hmds) (Z = H)", "ωB97M-V": 454.3, "PBE0-D3(BJ)": 430.7, "r²SCAN-D4": 413.1, "ωB97M(2)": 455.3, "CCSD(T)": 450.7}, {"member": "SiMe3(hmds) (Z = Me)", "ωB97M-V": 465.5, "PBE0-D3(BJ)": 434.9, "r²SCAN-D4": 417.7, "ωB97M(2)": 462.8, "CCSD(T)": 460.4}, {"member": "SiF3(hmds) (Z = F)", "ωB97M-V": 529.9, "PBE0-D3(BJ)": 501.7, "r²SCAN-D4": 488.4, "ωB97M(2)": 525.2, "CCSD(T)": 525.9}, {"member": "SiCl3(hmds) (Z = Cl)", "ωB97M-V": 479.1, "PBE0-D3(BJ)": 451.6, "r²SCAN-D4": 429.9, "ωB97M(2)": 480.4, "CCSD(T)": 476.3}, {"member": "Si(NMe2)3(hmds) (Z = NMe2, dimethylamido)", "ωB97M-V": 491.3, "PBE0-D3(BJ)": 456.0, "r²SCAN-D4": 434.0, "ωB97M(2)": 483.5}, {"member": "Si(hmds)(OMe)3 (Z = OMe, methoxo)", "ωB97M-V": 518.4, "PBE0-D3(BJ)": 486.9, "r²SCAN-D4": 468.5, "ωB97M(2)": 512.5, "CCSD(T)": 512.2}], "agreement": {"margin": 4.0, "all methods": {"on_each_member's_sign": {"agree": 6, "disagree": 0}, "on_each_pair's_order": {"agree": 14, "disagree": 0, "too_close_to_tell": 1}}, "PBE0-D3(BJ) against ωB97M-V": {"on_each_member's_sign": {"agree": 6, "disagree": 0}, "on_each_pair's_order": {"agree": 15, "disagree": 0}, "mean_difference": -29.5, "mean_absolute_difference_as_percent_of_the_mean_size": 6.0, "mean_absolute_difference_in_changes_between_members_as_percent_of_their_mean_size": 13.3}, "r²SCAN-D4 against ωB97M-V": {"on_each_member's_sign": {"agree": 6, "disagree": 0}, "on_each_pair's_order": {"agree": 15, "disagree": 0}, "mean_difference": -47.8, "mean_absolute_difference_as_percent_of_the_mean_size": 9.8, "mean_absolute_difference_in_changes_between_members_as_percent_of_their_mean_size": 19.5}, "ωB97M(2) against ωB97M-V": {"on_each_member's_sign": {"agree": 6, "disagree": 0}, "on_each_pair's_order": {"agree": 14, "disagree": 0, "too_close_to_tell": 1}, "mean_difference": -3.13, "mean_absolute_difference_as_percent_of_the_mean_size": 0.8, "mean_absolute_difference_in_changes_between_members_as_percent_of_their_mean_size": 12.4}, "CCSD(T) against ωB97M-V": {"on_each_member's_sign": {"agree": 5, "disagree": 0}, "on_each_pair's_order": {"agree": 10, "disagree": 0}, "mean_difference": -4.34, "mean_absolute_difference_as_percent_of_the_mean_size": 0.9, "mean_absolute_difference_in_changes_between_members_as_percent_of_their_mean_size": 4.1}}}, {"quantity": "the length of the bond that breaks, in Å", "methods_and_checks": ["Relaxed in PBE0-D3(BJ), in the DFT code. On 33 measured gas-phase bond lengths, PBE0-D3(BJ) is off by a mean of 0.009 Å (0.5%), and passes the marks that were set beforehand."], "members": [{"member": "SiH3(hmds) (Z = H)", "PBE0-D3(BJ)": 1.73}, {"member": "SiMe3(hmds) (Z = Me)", "PBE0-D3(BJ)": 1.753}, {"member": "SiF3(hmds) (Z = F)", "PBE0-D3(BJ)": 1.678}, {"member": "SiCl3(hmds) (Z = Cl)", "PBE0-D3(BJ)": 1.688}, {"member": "Si(NMe2)3(hmds) (Z = NMe2, dimethylamido)", "PBE0-D3(BJ)": 1.738}, {"member": "Si(hmds)(OMe)3 (Z = OMe, methoxo)", "PBE0-D3(BJ)": 1.71}]}]}